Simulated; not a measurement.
{"formula": "Cu3SeI", "space_group": "P1", "property": "refractive index and optical absorption", "method": {"name": "r²SCAN+rVV10 by independent particles, moved to HSE06's gap, without excitons, local fields, phonons or spin–orbit coupling", "program": "dft", "known_error": "In our tests on 54 crystals with direct gaps over 1.2 eV, it missed the refractive index measured below the gap by 3% on average, while Abbe numbers were about a quarter too high, and absorption near the edge was often only half the measured."}, "notes": ["The onsets share the error of HSE06's gap. In our tests on 80 compounds of Cu or Ag, HSE06 missed the measured gap by 0.35 eV on average, and was usually too narrow.", "The remaining notes are on the crystal's structure and ground state.", "r²SCAN binds monovalent Cu in halides too weakly against divalent Cu and the metal, by 0.3 to 0.5 eV for each Cu atom in our tests against measurement. So it makes the real CuCl, CuBr and CuI unstable, and halides with less Cu too stable.", "r²SCAN+rVV10 puts Cu's and Ag's filled d levels too high, so such a compound's gap is typically 0.6 to 1.1 eV too narrow, and can close."], "caution": "Some of these results are doubtful; see the notes after them.", "structure": {"cell": {"a": 3.937, "b": 4.201, "c": 6.998, "alpha": 87.69, "beta": 88.51, "gamma": 62.25}, "sites": [["Cu", "1a", 0, 0, 0], ["Cu", "1a", 0.3026, 0.3734, 0.1124], ["Cu", "1a", 0.6917, 0.6291, 0.8557], ["Se", "1a", 0.6072, 0.748, 0.1908], ["I", "1a", 0.9034, 0.0806, 0.6376]], "relaxed_in": "r²SCAN+rVV10", "starting_structure": "a calculated one from the Alexandria database"}, "values": {"refractive_index_at_long_wavelengths": 2.83, "electronic_permittivity": 7.99, "refractive_index_at_589_nm": 3.07, "refractive_index_at_589_nm_by_polarisation": {"at 15° from a": 2.85, "at 14° from c": 2.95, "nearly perpendicular to the ac plane": 3.38}, "birefringence_at_long_wavelengths": 0.247, "birefringence_at_589_nm": 0.535, "abbe_number": null, "onset_of_direct_absorption_at_1_per_μm_eV": 1.31, "onset_above_band_gap_eV": 0.03, "onset_of_direct_absorption_at_10_per_μm_eV": 2.93, "direct_absorption_at_589_nm_per_μm": 4.4, "efficiency_of_an_ideal_solar_cell_0.5_μm_thick_by_direct_absorption_percent": 30.7}, "ground_state": {"method": "r²SCAN+rVV10", "program": "dft", "energy_above_hull_meV_per_atom": 48, "magnetic_order": "none"}, "notes_on_the_results": {"notes": ["Every transition is moved up by 0.71 eV, which makes the least direct gap 1.28 eV, as in HSE06. That is also its band gap.", "The transition across r²SCAN+rVV10's least direct gap, at Γ, is weak: its Kane energy 2|p|²/m is 0.96 eV, as a mean over polarisations. The first transition at that point whose mean Kane energy is 1 eV or more lies 2.46 eV higher.", "Some polarisation reaches 1 per μm at 1.28 eV, and at 2.22 eV all of them do, a spread of 0.94 eV. The first polarisation lies along a and the last nearly perpendicular to the ab plane, 88° apart.", "Up to 8 eV, the mean ε₂, smoothed by 0.1 eV, has peaks of 11 at 4.0 eV and 7.9 at 6.7 eV.", "Light of 589 nm lies above the direct gap, so the index there is the real part of a complex one, which we haven't tested and which can change fast with the wavelength. The mean index rises by 0.1431 from 656 to 486 nm, for an Abbe number of 14.5, which doesn't count, since the crystal absorbs at or near those wavelengths.", "Sunlight (AM1.5G) offers 36.3 mA/cm² above the band gap of 1.28 eV, of which a film 500 nm thick on a mirror, with no reflection at its front, absorbs 34.0. With only the radiative loss of a perfect absorber with that gap, a film's efficiency would be 30.7%. That is as uncertain as the absorption near the edge.", "The shift exceeds the gap that it corrects, so the strength of the absorption near the edge is uncertain. Local fields would lower the index and the absorption most for light polarised perpendicular to its layers. In our tests on four layered semiconductors, that index less the one within the layers was 0.2 to 0.6 too high, so a large birefringence may be half the real one, and a small one many times too small or of the wrong sign. If p, d or f levels of I form a band edge, spin–orbit coupling mixes them, which can brighten a weak or forbidden transition, though not one that parity forbids, and can shrink the spread between polarisations."]}, "run_times": {"this_property": ["HSE06 single point with band energies (5 atoms, 168 k-points, bands at 3 k-points): 26 s on 16 vCPUs (Intel Xeon).", "r²SCAN+rVV10 single point with independent-particle optics (5 atoms, 360 k-points, 180-point k-mesh for the optics, 66 bands, k·p interpolation between the k-points): 2.2 min on 4 vCPUs (Intel Xeon).", "r²SCAN+rVV10 single point with independent-particle optics (5 atoms, 360 k-points, 1 k-point for the optics, 8 empty bands): 3.9 min on 4 vCPUs (Intel Xeon).", "Together these used 31 vCPU-minutes."]}}